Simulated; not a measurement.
{"formula": "YHf2P3", "space_group": "P-3m1", "property": "orbital make-up of the electronic states", "method": {"name": "r²SCAN, with Löwdin's projections of the states", "program": "our DFT code", "known_error": "In our tests on 61 crystals, our DFT code and VASP agreed within 0.05 eV on a centre and 1 point on a share nine times in ten, but another choice of orbitals often changes a share by 10 to 60% of itself, and typically moves a centre by 0.1 eV, or by 0.3 for an early metal's d and 0.7 for a metal's p."}, "notes": ["Our DFT code projects the states on free atoms' orbitals, made orthogonal by Löwdin's method, and our own script averages over energy, so counts and shares are approximate.", "A shell's centre is the mean energy of the middle 80% of its filled states, over all its element's atoms, and its marks are the means around their 10% and 90% points. Its count includes its share of the bonds, so a formally empty shell has one too.", "Energies are from the Fermi level, and states are counted down to −17 eV. A shell may have gaps between its marks, so its centre is a mean and needn't be a level. Weight in a distant band can pull a mark far out, and the centre too.", "Densities of states are of both spins, and are converged to about 5%, except beside narrow peaks and in dips. Those at the Fermi level are averaged over about 0.1 eV, so beside a steep edge they take in its tail.", "The rest of the states lies in shells that aren't named, such as most elements' outer s, or in no orbital, as between the atoms. Most metals' empty p shells aren't projected on, so their neighbours' counts and shares take in part of that weight.", "The d shell of Y is wide enough to take in part of the neighbours' states, so its weight in the filled states and at the Fermi level can be too high.", "These states are calculated without spin–orbit coupling, which would split Hf 5d."], "structure": {"cell": {"a": 3.793, "c": 9.273}, "sites": [["Y", "1a", 0, 0, 0], ["Hf", "2d", "1/3", "2/3", 0.345], ["P", "1b", 0, 0, 0.5], ["P", "2d", "1/3", "2/3", 0.8157]], "relaxed_in": "r²SCAN", "starting_structure": "a calculated one from the Open Quantum Materials Database"}, "values": {"filled_shells": {"Y 4d": {"electrons_per_atom": 2.1, "centre_eV": null, "lower_mark_eV": null, "upper_mark_eV": -1.3}, "Hf 5d": {"electrons_per_atom": 3.1, "centre_eV": null, "lower_mark_eV": null, "upper_mark_eV": -0.7}, "P 3p": {"electrons_per_atom": 3.9, "centre_eV": -4.0, "lower_mark_eV": -5.8, "upper_mark_eV": -2.3}}, "states_at_the_fermi_level_per_eV_per_atom": 0.3, "mean_states_per_eV_per_atom_in_ranges_from_the_fermi_level": {"−1.5 to 0 eV": 0.21, "−0.3 to 0 eV": 0.29, "0 to 0.3 eV": 0.31, "0 to 1.5 eV": 0.47}, "shares_at_the_fermi_level_percent": {"Hf 5d": 55, "Y 4d": 19, "P 3p": 18, "the rest": 8}, "states_at_the_fermi_level_per_eV_per_atom_of_its_element": {"Y 4d": 0.34, "Hf 5d": 0.5, "P 3p": 0.11}}, "ground_state": {"method": "r²SCAN", "program": "our DFT code", "energy_above_hull_meV_per_atom": 32, "magnetic_order": "none"}, "notes_on_the_results": {"notes": ["Part of Y 4d lies far down, among the s bands, which pull its lower mark down to −10.2 eV, and can pull its centre too, which comes out at −4.06 eV, so neither is given as a value.", "Part of Hf 5d lies far down, among the s bands, which pull its lower mark down to −9.6 eV, and can pull its centre too, which comes out at −3.94 eV, so neither is given as a value.", "Within 1.5 eV of the Fermi level the density of states, per eV and atom and averaged over about 0.1 eV, is highest (0.71) at the upper end of that range. Within 1.5 eV of the Fermi level it is lowest (0.13) at the lower end of that range."]}, "run_times": {"this_property": ["Our DFT code, r²SCAN single point with density of states (6 atoms, 484 k-points, 2,800-point k-mesh for the density of states): 10 s on 16 vCPUs (AMD EPYC)."]}}